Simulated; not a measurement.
{"formula": "Ba3Zn2As4", "space_group": "C2/m", "property": "Bader charges", "method": {"name": "r²SCAN+rVV10, with Bader's analysis of the density", "program": "our DFT code", "known_error": "In our tests on over 100 crystals, our DFT code's and VASP's mean charges of an element differed by 0.01 e in the median, and by about 0.3 e at most, in perchlorates, where our DFT code's match a calculation with all the electrons."}, "notes": ["Sites are numbered by element in the order of the structure's list, and are given only where an element's atoms differ by 0.05 e or more.", "A Bader charge is not an oxidation state: in a salt it's usually smaller, and in an alloy it also counts how the atoms share the space.", "Our own script averages the atoms' charges, and gives any maximum of the density on a bond between two like atoms of a non-metal or metalloid to those atoms.", "Electrons between the atoms, as in an electride, count as an atom's unless the density has a maximum there."], "caution": "The crystal's structure or ground state is in some doubt; see the notes after the results.", "structure": {"cell": {"a": 16.849, "b": 4.464, "c": 7.203, "beta": 113.34}, "sites": [["Ba", "2a", 0, 0, 0], ["Ba", "4i", 0.1444, 0, 0.5829], ["Zn", "4i", 0.3295, 0, 0.0394], ["As", "4i", 0.2063, 0, 0.1628], ["As", "4i", 0.4886, 0, 0.3198]], "relaxed_in": "r²SCAN+rVV10", "starting_structure": "a measured one from the Crystallography Open Database"}, "values": {"mean_charges_e": {"Ba": 1.31, "Zn": 0.41, "As": -1.19}, "charges_of_unlike_sites_e": {"As1": -1.28, "As2": -1.09}, "mean_basin_volumes_Å3": {"Ba": 27.4, "Zn": 16.4, "As": 33.4}}, "ground_state": {"method": "r²SCAN+rVV10", "program": "our DFT code", "energy_above_hull_meV_per_atom": 3, "magnetic_order": "none"}, "notes_on_the_results": {"notes": ["The remaining notes are on the crystal's structure and ground state.", "The ground state's bands, in r²SCAN+rVV10, touch or overlap only slightly, and that functional can close a real gap."]}, "run_times": {"this_property": ["Our DFT code, r²SCAN+rVV10 single point with Bader charges (9 atoms, 160 k-points): 40 s on 4 vCPUs (AMD EPYC)."]}}